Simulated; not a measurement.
{"formula": "NiRuZnSn", "space_group": "F-43m", "property": "orbital make-up of the electronic states", "method": {"name": "r²SCAN, with Löwdin's projections of the states", "program": "our DFT code", "known_error": "In our tests on 61 crystals, our DFT code and VASP agreed within 0.05 eV on a centre and 1 point on a share nine times in ten, but another choice of orbitals often changes a share by 10 to 60% of itself, and typically moves a centre by 0.1 eV, or by 0.3 for an early metal's d and 0.7 for a metal's p."}, "notes": ["Our DFT code projects the states on free atoms' orbitals, made orthogonal by Löwdin's method, and our own script averages over energy, so counts and shares are approximate.", "A shell's centre is the mean energy of the middle 80% of its filled states, over all its element's atoms, and its marks are the means around their 10% and 90% points. Its count includes its share of the bonds, so a formally empty shell has one too.", "In our tests against measurement (in arXiv:1505.05245 and arXiv:2007.11150), r²SCAN put the d states of Zn and Cd 1.6 to 3.2 eV too high.", "Energies are from the Fermi level, and states are counted down to −12 eV, or −17 for Zn 3d, Sn 5s and Sn 5p. A shell may have gaps between its marks, so its centre is a mean and needn't be a level. Weight in a distant band can pull a mark far out, and the centre too.", "Densities of states are of both spins, and are converged to about 5%, except beside narrow peaks and in dips. Those at the Fermi level are averaged over about 0.1 eV, so beside a steep edge they take in its tail.", "The rest of the states lies in shells that aren't named, such as most elements' outer s, or in no orbital, as between the atoms. Most metals' empty p shells aren't projected on, so their neighbours' counts and shares take in part of that weight.", "These states are calculated without spin–orbit coupling, which would split Sn 5p."], "structure": {"cell": {"a": 6.109}, "sites": [["Ni", "4a", 0, 0, 0], ["Ru", "4b", 0.5, 0.5, 0.5], ["Zn", "4c", 0.25, 0.25, 0.25], ["Sn", "4d", 0.75, 0.75, 0.75]], "relaxed_in": "r²SCAN", "starting_structure": "a calculated one from the Open Quantum Materials Database"}, "values": {"filled_shells": {"Ni 3d": {"electrons_per_atom": 9.0, "centre_eV": -2.12, "lower_mark_eV": -3.5, "upper_mark_eV": -1.2}, "Ru 4d": {"electrons_per_atom": 7.9, "centre_eV": -2.43, "lower_mark_eV": -5.4, "upper_mark_eV": -0.9}, "Zn 3d": {"electrons_per_atom": 10.0, "centre_eV": -7.73, "lower_mark_eV": -7.9, "upper_mark_eV": -7.2}, "Sn 5s": {"electrons_per_atom": 1.3, "centre_eV": -8.99, "lower_mark_eV": -10.6, "upper_mark_eV": -5.3}, "Sn 5p": {"electrons_per_atom": 3.0, "centre_eV": -4.61, "lower_mark_eV": -7.5, "upper_mark_eV": -2.1}}, "states_at_the_fermi_level_per_eV_per_atom": 0.46, "mean_states_per_eV_per_atom_in_ranges_from_the_fermi_level": {"−1.5 to 0 eV": 0.87, "−0.3 to 0 eV": 0.39, "0 to 0.3 eV": 0.56, "0 to 1.5 eV": 0.46}, "shares_at_the_fermi_level_percent": {"Ru 4d": 41, "Ni 3d": 32, "Sn 5p": 15, "Sn 5s": 1, "Zn 3d": 1, "the rest": 10}, "states_at_the_fermi_level_per_eV_per_atom_of_its_element": {"Ni 3d": 0.59, "Ru 4d": 0.75, "Zn 3d": 0.009, "Sn 5s": 0.021, "Sn 5p": 0.27}}, "ground_state": {"method": "r²SCAN", "program": "our DFT code", "energy_above_hull_meV_per_atom": 87, "magnetic_order": "none"}, "notes_on_the_results": {"notes": ["Within 1.5 eV of the Fermi level the density of states, per eV and atom and averaged over about 0.1 eV, is highest (3.08) at −1.45 eV. It stays above half of that from −1.63 to −1.23 eV, which reaches beyond those 1.5 eV. Within 1.5 eV of the Fermi level it is lowest (0.25) at −0.35 eV."]}, "run_times": {"this_property": ["Our DFT code, r²SCAN single point with density of states (4 atoms, 10×10×10 k-mesh, 19×19×19 k-mesh for the density of states): 26 s on 4 vCPUs (Intel Xeon)."]}}